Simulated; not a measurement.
{"formula": "SrCu2GaSe4", "space_group": "I-42m", "property": "optical response and colour of a metal", "method": {"name": "r²SCAN", "program": "dft", "known_error": "In our tests on 21 metals, its reflectance near 633 nm missed the measured one by 4 percentage points in the median, but by 19 to 28 in copper, TiN and AuAl₂, and in an earlier test by 38 in VN."}, "notes": ["The spectrum is that of independent particles, without local fields or spin–orbit coupling. The free electrons' damping isn't calculated, but taken as 0.1 eV. The transitions between bands are smeared by 0.1 eV, and their lifetimes, which would smooth peaks and dips, are left out.", "A reflectance is a flat surface's at normal incidence, and the colour is that of its mirror reflection in daylight. They and ε are means over polarisations. The film is free-standing and has that mean ε, and the sunlight is AM1.5G. The sphere is far smaller than the wavelength, and a value for a range is a mean over photon energy.", "r²SCAN puts the filled d bands of Cu too high, so any transitions from them begin too low, in a true metal by some tenths of an eV.", "The lowest plasmon is taken as the first energy at which ε₁ rises through zero with an ε₂ under 2, or under 5 if that zero is sharp. The strongest peak of energy loss can lie far higher."], "structure": {"cell": {"a": 6.716, "c": 8.078}, "sites": [["Sr", "2a", 0, 0, 0], ["Cu", "4d", 0, 0.5, 0.25], ["Ga", "2b", 0, 0, 0.5], ["Se", "8i", 0.2054, 0.2054, 0.3258]], "relaxed_in": "r²SCAN", "starting_structure": "a calculated one from the Alexandria database"}, "values": {"unscreened_plasma_energy_of_free_electrons_eV": 1.95, "least_unscreened_plasma_energy_over_polarisations_eV": 1.5, "polarisation_of_plasmon_and_onset": "across c", "lowest_plasmon_eV": 0.99, "interband_onset_eV": null, "width_of_clear_window_above_plasmon_eV": 0.0, "reflectance_percent": {"450 nm": 28, "550 nm": 21, "633 nm": 23, "650 nm": 23}, "permittivity_at_633_nm": {"ε1": 7.2, "ε2": 2.9}, "interband_ε2": {"0.5 eV": 15, "0.75 eV": 6.5, "1 eV": 1.4, "1.25 eV": 1.7, "1.5 eV": 1.8, "2 eV": 3.1, "3 eV": 7.1, "5 eV": 6.2}, "colour_CIELAB": {"L*": 55, "a*": 6, "b*": -9, "C*": 11}, "sunlight_absorbed_by_an_opaque_piece_percent": 75, "daylight_through_a_10_nm_film_percent": 70, "width_of_hyperbolic_range_eV": 0.0, "absorption_of_a_small_sphere_in_water_um2_per_um3": {"400 to 700 nm": 5.7, "700 to 1350 nm": 4.8}, "mean_interband_ε2_from_800_to_2500_nm": 4.5}, "ground_state": {"method": "r²SCAN", "program": "dft", "energy_above_hull_meV_per_atom": 76, "magnetic_order": "none"}, "notes_on_the_results": {"notes": ["The free electrons' plasma energy is 1.95 eV (2.1 across c and 1.5 along c). The plasmon is given for light polarised across c, where the crystal conducts best. With the transitions between bands, the lowest plasmon lies at 0.99 eV, where that polarisation's ε₁ rises through zero and ε₂, with the free electrons' part, is 2.3. With such a loss a zero counts only if its width is under a fifth of its energy, and this one's width is 0.16 eV, which depends on the assumed damping. By axis, the lowest plasmons are: 0.99 eV across c and none under 8 eV (a zero at 0.75 eV is too damped) along c.", "Up to 8 eV, the mean ε₂ of the transitions between bands has local peaks of 15 at 0.5 eV, 3.4 at 2.1 eV, 8.6 at 3.1 eV and 9.1 at 5.5 eV. For light polarised across c, the ε₂ of the transitions between bands is already over 1 at 0.3 eV, the lowest energy that is looked at, so no onset is given. It is over 1 at the plasmon, so no clear window, in which it would stay under 1, opens there.", "At 633 nm, depending on the polarisation, it reflects 25% across c and 19% along c, a contrast of 6 points.", "Between 0.5 and 5 eV, a small sphere of it in water absorbs with its most prominent peak at 0.91 eV, where its cross-section for each volume is 19 μm² per μm³ and ε is −2.6 + 3.4i for the polarisation that absorbs most. By 5 eV that cross-section has risen further, to 27. The sphere's plasmon needs ε₁ near −3.5 and a small ε₂.", "From 6.69 eV to 7.68 eV, ε₁ is negative for one polarisation and positive for another, and that is the widest of several such stretches. But to count as hyperbolic it has to be larger in size than ε₂ in both, and no such range is 0.05 eV wide. Within that stretch it comes nearest at 7.28 eV, where ε is −1.2 + 6.4i across c and 1.0 + 7.1i along c."]}, "run_times": {"this_property": ["r²SCAN single point with independent-particle optics (8 atoms, 7×7×7 k-mesh, 120 bands, k·p interpolation between the k-points): 65 s on 4 vCPUs (AMD EPYC)."]}}